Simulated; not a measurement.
{"material": "Al(001) on C(111) (diamond structure)", "family": "metal films on ceramics with which they would react", "design": {"metal": "Al(001)", "substrate": "diamond(111)"}, "interface": "Al(001) on C(111) (diamond structure)", "metal_structure": "fcc", "model": "A clean film on a clean face, at 0 K. It is strained to a common cell with at least six of its atoms to a layer, and never to a smaller one or a multiple of that, even where the two lattices match, so it usually meets the face at many different sites. The work of adhesion is the work to part them, or twice the metal's surface energy if that is less. The contact angle follows from it by the Young–Dupré equation.", "method": "r²SCAN+rVV10 with PAW at 450 eV, in the DFT code. The learned potential PET-MAD searched for the face's reconstruction and the film's placing, and DFT relaxed the lowest that it found, with the ceramic's lower half held and the film's outer layers rigid. There is no dipole correction. The ceramic's surface energy is for a slab 32 Å thick, with four times the layers of the one under the film and all its atoms free, by r²SCAN+rVV10, with its own PAW datasets and a smooth cutoff centred on 450 eV, with a dipole correction and 0.05 eV of smearing. A slab half as thick gives the same within 1%. Each material's crystal, the ceramic's surface energy, the metal's and an insulator's band edges were calculated once beforehand, and aren't among this design's timed runs. The crystals and edges are from the DFT code, and a surface energy whose method isn't given above is from the DFT code.", "check_against_measurements": {"summary": "This method failed its check. On 45 pairs that would react, changes in the work of adhesion were 1.3 J/m² from those of liquid drops, mostly read at second hand, where 0.45 was allowed and predicting none gives 0.94. Under half of the large changes had the right sign. The drops' works were divided by 0.78, for temperature. A real drop lies on the products of its reaction, while this film lies on the unreacted crystal. The angle was not scored, and the height and any barrier are unchecked.", "properties": {}}, "caution": "Some of these results are doubtful; see the notes after them.", "work_of_adhesion_J_per_m2": 0.98, "work_to_part_J_per_m2": 0.98, "work_to_part_before_sides_relax_J_per_m2": 2.17, "work_to_part_by_PET_MAD_J_per_m2": 0.56, "given_back_as_sides_relax_J_per_m2": {"film": 0.07, "ceramic": 1.12}, "contact_angle_degrees": 100, "metal_surface_energy_J_per_m2": 1.2, "ceramic_surface_energy_mean_of_both_faces_J_per_m2": 4.15, "first_layer_above_highest_ceramic_atom_angstrom": 1.8, "first_layer_to_nearest_ceramic_atom": {"Al–C": {"least_angstrom": 1.99, "mean_angstrom": 2.21, "film_atoms": 8, "film_atoms_near_the_least": 6, "near_means_within_angstrom": 0.35}}, "in_the_top_angstrom_of_a_cell_of_the_bare_face": "4 C", "area_angstrom2": 65.8, "film_principal_strains": [0.065, -0.0298], "angle_as_laid_between_film_shortest_in_plane_bond_and_face_shortest_repeat_degrees": 23.4, "k_mesh": [4, 3, 1], "electron_barrier_with_HSE06_edges_eV": 4.0, "ceramic_HSE06_gap_on_its_mesh_eV": 5.34, "barrier_range_over_the_middle_atoms_eV": 0.33, "barrier_definition": "The bulk's HSE06 conduction edge, lined up on the electrostatic potential at the slab's middle atoms, less the slab's r²SCAN+rVV10 Fermi level. The range is the span of those atoms' line-ups. That span is between single sites of a thin, relaxed slab, and isn't the mean's error. In 173 test designs the innermost atoms alone moved the mean by at most about 0.25 eV.", "bulk_HSE06_and_r2SCAN_edges_seconds_on_16_CPUs": 7, "structure_relaxed_by_PET_MAD": {"cell_angstrom": [[6.29, 2.179, 0.0], [-5.032, 8.715, 0.0], [0.0, 0.0, 26.149]], "elements": ["C", "C", "C", "C", "C", "C", "C", "C", "C", "C", "C", "C", "C", "C", "C", "C", "C", "C", "C", "C", "C", "C", "C", "C", "C", "C", "C", "C", "C", "C", "C", "C", "C", "C", "C", "C", "C", "C", "C", "C", "C", "C", "C", "C", "C", "C", "C", "C", "C", "C", "C", "C", "C", "C", "C", "C", "C", "C", "C", "C", "C", "C", "C", "C", "C", "C", "C", "C", "C", "C", "C", "C", "C", "C", "C", "C", "C", "C", "C", "C", "C", "C", "C", "C", "C", "C", "C", "C", "C", "C", "C", "C", "C", "C", "C", "C", "Al", "Al", "Al", "Al", "Al", "Al", "Al", "Al", "Al", "Al", "Al", "Al", "Al", "Al", "Al", "Al", "Al", "Al", "Al", "Al", "Al", "Al", "Al", "Al", "Al", "Al", "Al", "Al", "Al", "Al", "Al", "Al"], "positions_angstrom": [[0.572, 5.48, 5.502], [1.83, 7.659, 5.502], [-3.202, 7.659, 5.502], [3.088, 1.123, 5.502], [4.346, 3.302, 5.502], [-0.686, 3.302, 5.502], [3.184, 5.425, 6.195], [-1.848, 5.425, 6.195], [-0.59, 7.604, 6.195], [0.668, 9.783, 6.195], [0.668, 1.068, 6.195], [1.926, 3.247, 6.195], [-0.653, 4.736, 5.5], [0.605, 6.915, 5.5], [1.863, 9.094, 5.5], [-3.169, 9.094, 5.5], [3.121, 2.557, 5.5], [4.379, 4.736, 5.5], [1.758, 4.796, 6.2], [3.016, 6.975, 6.2], [-2.016, 6.975, 6.2], [-0.758, 9.154, 6.2], [5.532, 2.618, 6.2], [0.5, 2.618, 6.2], [-1.32, 5.12, 7.734], [-0.063, 7.299, 7.734], [1.195, 9.478, 7.734], [1.195, 0.762, 7.734], [2.453, 2.941, 7.734], [3.711, 5.12, 7.734], [1.295, 5.063, 7.754], [2.553, 7.242, 7.754], [-2.479, 7.242, 7.754], [-1.221, 9.421, 7.754], [5.069, 2.884, 7.754], [0.037, 2.884, 7.754], [-2.516, 4.358, 8.259], [-1.258, 6.537, 8.259], [-0.0, 8.715, 8.259], [0.0, 0.0, 8.259], [1.258, 2.179, 8.259], [2.516, 4.358, 8.259], [-0.0, 4.358, 8.259], [1.258, 6.537, 8.259], [-3.774, 6.537, 8.259], [-2.516, 8.715, 8.259], [3.774, 2.179, 8.259], [-1.258, 2.179, 8.259], [-2.522, 4.361, 9.912], [-1.263, 6.538, 9.912], [-0.002, 8.717, 9.912], [0.001, 0.002, 9.91], [1.256, 2.181, 9.909], [2.511, 4.361, 9.909], [-0.011, 4.364, 9.739], [1.246, 6.544, 9.743], [-3.782, 6.541, 9.742], [-2.518, 8.718, 9.743], [3.769, 2.183, 9.74], [-1.265, 2.184, 9.74], [0.045, 5.783, 10.317], [1.304, 7.963, 10.329], [-3.717, 7.959, 10.316], [2.571, 1.423, 10.313], [3.826, 3.601, 10.315], [-1.21, 3.603, 10.318], [2.463, 5.84, 10.338], [-2.569, 5.839, 10.342], [-1.3, 8.016, 10.352], [-0.044, 10.195, 10.338], [-0.047, 1.482, 10.341], [1.206, 3.662, 10.337], [-0.58, 6.119, 12.765], [0.713, 8.329, 12.855], [-4.343, 8.339, 12.707], [1.942, 1.809, 12.676], [3.201, 3.956, 12.733], [-1.858, 3.94, 12.745], [1.978, 6.112, 11.842], [-3.041, 6.111, 11.837], [-1.769, 8.286, 11.843], [4.516, 1.754, 11.837], [-0.522, 1.762, 11.835], [0.731, 3.936, 11.824], [-1.925, 5.45, 12.728], [-0.687, 7.651, 12.858], [0.624, 9.846, 12.725], [0.626, 1.127, 12.729], [1.854, 3.283, 12.719], [3.112, 5.434, 12.678], [0.538, 5.499, 11.832], [1.796, 7.679, 11.84], [-3.218, 7.674, 11.832], [3.076, 1.136, 11.837], [4.323, 3.313, 11.821], [-0.713, 3.311, 11.831], [7.407, 7.391, 14.753], [4.614, 7.6, 14.731], [1.449, 7.929, 14.82], [4.874, 10.363, 14.805], [1.665, 10.704, 14.713], [-1.159, 10.936, 14.752], [2.301, 13.335, 14.622], [4.003, 4.944, 14.623], [2.516, 3.705, 16.689], [5.848, 6.12, 16.654], [2.871, 6.426, 16.652], [6.139, 8.873, 16.728], [3.157, 9.155, 16.586], [0.166, 9.437, 16.716], [3.436, 11.872, 16.651], [0.454, 12.186, 16.654], [7.479, 7.385, 18.654], [4.492, 7.658, 18.654], [1.504, 7.93, 18.654], [4.806, 10.381, 18.654], [1.819, 10.654, 18.654], [-1.169, 10.926, 18.654], [2.133, 13.377, 18.654], [4.177, 4.934, 18.654], [2.526, 3.708, 20.649], [5.828, 6.16, 20.649], [2.841, 6.432, 20.649], [6.143, 8.883, 20.649], [3.155, 9.156, 20.649], [0.168, 9.428, 20.649], [3.47, 11.879, 20.649], [0.482, 12.152, 20.649]]}, "structure_relaxed_by_DFT": {"cell_angstrom": [[6.29, 2.179, 0.0], [-5.032, 8.715, 0.0], [0.0, 0.0, 26.149]], "elements": ["C", "C", "C", "C", "C", "C", "C", "C", "C", "C", "C", "C", "C", "C", "C", "C", "C", "C", "C", "C", "C", "C", "C", "C", "C", "C", "C", "C", "C", "C", "C", "C", "C", "C", "C", "C", "C", "C", "C", "C", "C", "C", "C", "C", "C", "C", "C", "C", "C", "C", "C", "C", "C", "C", "C", "C", "C", "C", "C", "C", "C", "C", "C", "C", "C", "C", "C", "C", "C", "C", "C", "C", "C", "C", "C", "C", "C", "C", "C", "C", "C", "C", "C", "C", "C", "C", "C", "C", "C", "C", "C", "C", "C", "C", "C", "C", "Al", "Al", "Al", "Al", "Al", "Al", "Al", "Al", "Al", "Al", "Al", "Al", "Al", "Al", "Al", "Al", "Al", "Al", "Al", "Al", "Al", "Al", "Al", "Al", "Al", "Al", "Al", "Al", "Al", "Al", "Al", "Al"], "positions_angstrom": [[0.572, 5.48, 5.502], [1.83, 7.659, 5.502], [-3.202, 7.659, 5.502], [3.088, 1.123, 5.502], [4.346, 3.302, 5.502], [-0.686, 3.302, 5.502], [3.184, 5.425, 6.195], [-1.848, 5.425, 6.195], [-0.59, 7.604, 6.195], [0.668, 9.783, 6.195], [0.668, 1.068, 6.195], [1.926, 3.247, 6.195], [-0.653, 4.736, 5.5], [0.605, 6.915, 5.5], [1.863, 9.094, 5.5], [-3.169, 9.094, 5.5], [3.121, 2.557, 5.5], [4.379, 4.736, 5.5], [1.758, 4.796, 6.2], [3.016, 6.975, 6.2], [-2.016, 6.975, 6.2], [-0.758, 9.154, 6.2], [5.532, 2.618, 6.2], [0.5, 2.618, 6.2], [-1.32, 5.12, 7.734], [-0.063, 7.299, 7.734], [1.195, 9.478, 7.734], [1.195, 0.762, 7.734], [2.453, 2.941, 7.734], [3.711, 5.12, 7.734], [1.295, 5.063, 7.754], [2.553, 7.242, 7.754], [-2.479, 7.242, 7.754], [-1.221, 9.421, 7.754], [5.069, 2.884, 7.754], [0.037, 2.884, 7.754], [-2.516, 4.358, 8.259], [-1.258, 6.537, 8.259], [0.0, 8.715, 8.259], [0.0, 0.0, 8.259], [1.258, 2.179, 8.259], [2.516, 4.358, 8.259], [0.0, 4.358, 8.259], [1.258, 6.537, 8.259], [-3.774, 6.537, 8.259], [-2.516, 8.715, 8.259], [3.774, 2.179, 8.259], [-1.258, 2.179, 8.259], [-2.519, 4.359, 9.908], [-1.259, 6.537, 9.907], [0.003, 8.714, 9.906], [0.005, -0.001, 9.907], [1.259, 2.18, 9.906], [2.514, 4.359, 9.906], [-0.011, 4.364, 9.735], [1.248, 6.544, 9.738], [-3.78, 6.54, 9.74], [-2.518, 8.716, 9.74], [3.771, 2.181, 9.736], [-1.264, 2.183, 9.737], [0.044, 5.785, 10.315], [1.307, 7.962, 10.323], [-3.716, 7.958, 10.318], [2.574, 1.42, 10.313], [3.828, 3.6, 10.314], [-1.21, 3.603, 10.317], [2.465, 5.839, 10.34], [-2.564, 5.838, 10.347], [-1.298, 8.014, 10.348], [-0.039, 10.192, 10.339], [-0.044, 1.479, 10.344], [1.207, 3.661, 10.338], [-0.538, 6.106, 12.811], [0.728, 8.322, 12.85], [-4.324, 8.329, 12.728], [1.952, 1.802, 12.672], [3.219, 3.936, 12.75], [-1.852, 3.936, 12.742], [1.988, 6.108, 11.834], [-3.022, 6.105, 11.838], [-1.751, 8.272, 11.84], [4.534, 1.743, 11.829], [-0.511, 1.754, 11.835], [0.741, 3.932, 11.819], [-1.926, 5.448, 12.766], [-0.677, 7.647, 12.864], [0.613, 9.845, 12.76], [0.636, 1.121, 12.732], [1.851, 3.29, 12.736], [3.118, 5.433, 12.686], [0.537, 5.5, 11.823], [1.799, 7.682, 11.835], [-3.212, 7.668, 11.832], [3.088, 1.128, 11.828], [4.328, 3.308, 11.816], [-0.711, 3.31, 11.83], [7.275, 7.436, 14.622], [4.494, 7.63, 14.752], [1.472, 7.933, 14.757], [4.825, 10.374, 14.733], [1.713, 10.692, 14.704], [-1.1, 10.917, 14.644], [2.276, 13.357, 14.555], [3.994, 4.932, 14.569], [2.491, 3.713, 16.577], [5.824, 6.127, 16.551], [2.815, 6.41, 16.561], [6.126, 8.882, 16.643], [3.128, 9.17, 16.583], [0.131, 9.436, 16.622], [3.441, 11.892, 16.552], [0.439, 12.185, 16.555], [7.456, 7.386, 18.528], [4.468, 7.659, 18.528], [1.481, 7.931, 18.528], [4.783, 10.382, 18.528], [1.795, 10.655, 18.528], [-1.192, 10.927, 18.528], [2.11, 13.378, 18.528], [4.154, 4.935, 18.528], [2.503, 3.71, 20.523], [5.805, 6.161, 20.523], [2.817, 6.433, 20.523], [6.12, 8.884, 20.523], [3.132, 9.157, 20.523], [0.144, 9.429, 20.523], [3.446, 11.88, 20.523], [0.459, 12.153, 20.523]]}, "notes_on_the_results": {"warnings": ["The ceramic's top, from which the height is taken, is at its highest C, and 0.31 Å above the bare face's. Of the atoms in its outer 1 Å, 12 of 24 C have risen by 0.12 to 0.31 Å. The rest have kept their heights within 0.1 Å.", "The film lies on a thinner slab than the surface energy is for, and wasn't tried on a thicker one.", "By PET-MAD's energies of known phases, these two would react, by 0.20 eV an atom. This is their contact before any new phase has grown."]}, "run_times": ["search of a film's placings with PET-MAD (128 atoms): 132 s on 16 vCPUs (AMD EPYC).", "r²SCAN+rVV10 relaxation of a slab, 5 runs (32 to 128 atoms): 16 to 203 s each on 16 vCPUs (AMD EPYC).", "r²SCAN+rVV10 levels of a slab (128 atoms): 31 s on 16 vCPUs (AMD EPYC)."]}